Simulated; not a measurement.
{"property": "how strain changes a point defect's energies", "host": "B2 NiAl", "formula": "NiAl", "defect": "a vacancy of Al", "symbol": "v_Al", "method": "Plane-wave PAW DFT, in a supercell of 128 sites with 6×6×6 k-points, Methfessel–Paxton smearing of 0.2 eV and the defect's own symmetry, at 0 K and without vibrations, dispersion or spin–orbit coupling. It started on that site and was rattled and relaxed, and no other site was searched. PBEsol relaxed the atoms to 0.005 eV/Å without strain, and to 0.01 at each strain of the series. r²SCAN and RPBE each moved the atoms again, without strain. Each method has its own lattice and elastic constants, and its cutoff's middle is 390 eV in PBEsol, 570 eV in r²SCAN and 390 eV in RPBE. Each relaxed cell was searched for lower electronic states of that symmetry. A strained one starts from the unstrained structure and magnetic order, so another form may come lower under strain. Dipoles come from the stress less the perfect supercell's, averaged over the defect's own symmetry.", "known_error": "On about 4×4×4 k-points the main method (PBEsol, or RPBE in Fe, Co and Ni) missed 63 measured volumes of solutes and vacancies in elemental metals by just over 25% of their mean size on average, with every clear sign right, which narrowly fails a mark that was set beforehand. It was worst in iron and for both vacancies that were checked, whose contractions came out about twice the measured ones. No compound was checked. The series' departures from straight lines depend on the k-mesh, and are unsure.", "definitions": "Strain and stress are positive in tension. The conventional cell's a lies along x and its b in the plane of x and y, and tensors are listed as xx, yy, zz, yz, xz and xy. The elastic dipole is minus the formation energy's slope in the strain, with the atoms' chemical potentials fixed. The relaxation volume is that energy's slope in the pressure, where 1 Å³ is 6.24 meV/GPa. It's the crystal's change of volume at a fixed number of sites. An atom's listed neighbours are only its nearest, and may leave out bonds that are over about a tenth longer. So these volumes and the series leave out the new site that a vacancy's atom may take elsewhere, which its formation volume and enthalpy would include. Under biaxial strain the crystal is a film on the named plane with a free face, and under uniaxial stress a bar along the named direction with free sides, both by linear elasticity.", "notes": [], "host_crystal": {"space_group": "Pm-3m", "a_b_c_Å": {"PBEsol": [2.862, 2.862, 2.862], "r²SCAN": [2.864, 2.864, 2.864], "RPBE": [2.916, 2.916, 2.916]}, "volume_per_atom_Å3": {"PBEsol": 11.72, "r²SCAN": 11.74, "RPBE": 12.4}, "bulk_modulus_GPa": {"PBEsol": 173, "r²SCAN": 176, "RPBE": 149}, "elastic_constants_in_PBEsol_GPa": {"C11": 225, "C12": 147, "C44": 128}}, "structure_in_PBEsol": {"point_group_within_0.04_Å": "m-3m", "in_words": "A site of Al, which in the perfect crystal has 8 neighbours at a mean 2.48 Å, is empty, with 8 Ni at 2.44 Å from its middle.", "nearest_atoms_Å": ["Ni -1.41 -1.41 -1.41", "Ni -1.41 -1.41 1.41", "Ni 1.41 -1.41 1.41", "Ni -1.41 1.41 -1.41", "Ni 1.41 1.41 -1.41", "Ni -1.41 1.41 1.41", "Ni 1.41 1.41 1.41", "Ni 1.41 -1.41 -1.41"]}, "elastic_dipole_eV": {"PBEsol": [-6.2, -6.2, -6.2, 0.0, 0.0, 0.0], "r²SCAN": [-6.2, -6.2, -6.2, 0.0, 0.0, 0.0], "RPBE": [-5.2, -5.2, -5.2, 0.0, 0.0, 0.0]}, "relaxation_volume_Å3": {"PBEsol": -5.8, "r²SCAN": -5.7, "RPBE": -5.6}, "slopes_of_the_formation_energy": {"meV_per_%_of_biaxial_strain": {"(0 0 1)": {"PBEsol": 43, "r²SCAN": 45, "RPBE": 36}}, "meV_per_%_of_strain_under_uniaxial_stress": {"[1 0 0]": {"PBEsol": 13, "r²SCAN": 14, "RPBE": 11}}}, "agreement_of_the_methods": "Each of the defect's volumes and slopes has 3 methods. Of the 3 that aren't close to zero, they agree on every sign, and their range is a median 20% of the largest size.", "series_in_PBEsol": {"hydrostatic_pressure": {"volume_change_%": [-1.5, 0.0, 1.5], "pressure_GPa": [2.68, 0.0, -2.5], "defect": {"change_in_formation_energy_meV": [-99, 0, 89], "mean_distance_from_an_empty_site_of_Al_to_its_neighbours_Å": [2.419, 2.44, 2.461]}}, "biaxial_strain_on_(0 0 1)": {"strain_%": [-2.0, -1.0, 0.0, 1.0, 2.0], "stress_GPa": [-3.42, -1.75, 0.0, 1.86, 3.87], "volume_change_per_unit_strain": 0.69, "defect": {"change_in_formation_energy_meV": [-114, -48, 0, 38, 60], "mean_distance_from_an_empty_site_of_Al_to_its_neighbours_Å": [2.427, 2.433, 2.44, 2.452, 2.466]}}, "uniaxial_stress_along_[1 0 0]": {"strain_%": [-1.0, 0.0, 1.0], "stress_GPa": [-1.16, 0.0, 1.02], "volume_change_per_unit_strain": 0.21, "defect": {"change_in_formation_energy_meV": [-15, 0, 12], "mean_distance_from_an_empty_site_of_Al_to_its_neighbours_Å": [2.438, 2.44, 2.443]}}}, "run_times": ["PBEsol relaxation, in the DFT code (127 atoms): 23 s on 32 vCPUs (AMD EPYC).", "PBEsol relaxation and search for lower states of the perfect supercell, in the DFT code (128 atoms): 56 s on 32 vCPUs (AMD EPYC).", "PBEsol relaxation and search for lower states, in the DFT code (127 atoms): 83 s on 32 vCPUs (AMD EPYC).", "PBEsol relaxations and searches for lower states under strain of the perfect supercell, in the DFT code, 3 runs (128 atoms): 116 to 393 s each on 32 vCPUs (AMD EPYC).", "PBEsol relaxations and searches for lower states under strain, in the DFT code, 3 runs (127 atoms): 156 to 451 s each on 32 vCPUs (AMD EPYC).", "r²SCAN relaxation and search for lower states of the perfect supercell, in the DFT code (128 atoms): 123 s on 32 vCPUs (AMD EPYC).", "r²SCAN relaxation and search for lower states, in the DFT code (127 atoms): 312 s on 32 vCPUs (AMD EPYC).", "RPBE relaxation and search for lower states of the perfect supercell, in the DFT code (128 atoms): 76 s on 32 vCPUs (AMD EPYC).", "RPBE relaxation and search for lower states, in the DFT code (127 atoms): 105 s on 32 vCPUs (AMD EPYC)."]}